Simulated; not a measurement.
{"fragment": "Zn(Me-amd)(C2H5)", "formula": "ZnC6H14N2", "abbreviations": {"Me-amd": "N,N'-dimethylacetamidinate, C4H9N2"}, "face": "Ni(111)", "about": "Part of a network of reactions for the thermal atomic layer deposition of Ni on itself. The slab was cut from the crystal at rev-vdW-DF2's lattice (a = 3.497 Å), and is 6.1 Å thick, with its lowest 50% of atoms held. It's a magnet in rev-vdW-DF2, with up to 0.7 μB on an atom, and the learned potentials that proposed its structures take no spin. In rev-vdW-DF2's tests of this slab with Cl, CO and an adatom, a finer k-mesh than the energies' moved an energy of adsorption by up to 0.01 eV (0.8%), a wider cell (where the site was the same) by 0.007 eV (0.4%), and more held layers by 0.01 eV (0.6%), where the percentages are of those energies' mean size. r²SCAN+rVV10 makes the clean slab a stronger magnet than rev-vdW-DF2 does (0.81 μB an atom against 0.65), and can stand apart on it: counted from CH₄ and H₂, it puts a C atom 0.48 eV higher, against at most 0.13 on the pure metals without spin.", "method": "Plane-wave PAW DFT. rev-vdW-DF2 made the structures and vibrations, from starts that learned potentials proposed, and r²SCAN+rVV10, optB88-vdW and RPBE are single points on those structures. optB88-vdW is close kin to rev-vdW-DF2, so their agreement shows little, and RPBE has no dispersion, so it binds large fragments too weakly. A star marks what is adsorbed. Each fragment is alone in its cell on a clean face, where a film that grows is crowded and rough. Energies are electronic, with no zero-point energy unless they say so. The slab is Ni64, with its lowest 32 atoms held, in a cell of 0.85 nm² by 25 Å, with a dipole correction. Its k-mesh is 2×2 shifted for structures and 3×3 shifted for energies, which are extrapolated from a Gaussian smearing of 0.2 eV. Each energy had a search for lower electronic states. rev-vdW-DF2's also tested for a magnet, and the other methods have spin only where it found one. Free molecules and solids were relaxed in rev-vdW-DF2 too, in cells and meshes of their own, and each method has one cutoff for them and the slab. Atoms count as bonded within 1.22 times the sum of their covalent radii plus 0.1 Å, and hollows of different stacking aren't told apart. Wavenumbers are with the slab held still, so by the reduced mass the stretch of a bond to one of its atoms is too low, by up to about half where that atom is much the lighter.", "search": "The learned potential PET-MAD relaxed 112 starts, which were made by docking it at random sites. It then tried 96 changes to the lowest. Another learned potential relaxed 144 more starts. DFT relaxed 6 of the proposed structures.", "known_errors": ["Against 9 binding energies of H, O and small molecules on Ru, Rh and Ir, derived from measurements, the mean absolute error was 0.33 eV (29% of the mean size) in rev-vdW-DF2, 0.49 (43%) in r²SCAN+rVV10, 0.33 (29%) in optB88-vdW and 0.29 (25%) in RPBE. In rev-vdW-DF2, all of them were too strong. RPBE's error is mostly that of NH₃ and two alkanes, which it binds too weakly or not at all. In rev-vdW-DF2, 7 differences between them of over 0.2 eV (0.61 on average) were 25% off, and 100% had the right sign. So rev-vdW-DF2 missed our pass mark (0.2 eV and 25%, with differences under 50% off and 85% right in sign). Trends between faces are barely tested. No measured case had a halogen, a precursor or a large ligand, or was on Mo or a compound.", "In all 26 whole reactions that were checked against tabulated enthalpies (of metal halides, carbonyls and RuO₄), all four methods put the way from the gaseous precursor to the film too far uphill, by a mean 1.6 to 1.9 eV a molecule (47% to 57% of the mean size). Their spread doesn't show this error, and how it's shared among the steps is unknown.", "A random 75 early fragments were searched again, about three times as hard and from another seed. In rev-vdW-DF2 that found a state over 0.1 eV lower (3% of a mean formation energy) in 6 of them, by at most 0.8 eV. The larger ones among them had had about 50 to 65 starts on PET-MAD, where later ones have 112."], "first_starts_that_became_something_else_on_PET-MAD": {"Zn(C2H5)* + Me-amd*": 77, "Zn(Me-amd)* + C2H5*": 9}, "adsorption_energy_eV": {"reaction": "Zn(Me-amd)(C2H5)(g) → Zn(Me-amd)(C2H5)*", "rev-vdW-DF2": -2.53, "r²SCAN+rVV10": -2.89, "optB88-vdW": -2.6, "RPBE": -0.12, "range": "2.77 eV, 136% of their mean size (0.36 eV without RPBE)", "signs": "agree"}, "formation_energy_eV": {"reaction": "Zn(solid) + 6 CH4(g) + 2 NH3(g) → Zn(Me-amd)(C2H5)* + 8 H2(g)", "rev-vdW-DF2": 4.12, "r²SCAN+rVV10": 4.62, "optB88-vdW": 3.93, "RPBE": 7.32, "range": "3.39 eV, 68% of their mean size (0.69 eV without RPBE)", "signs": "agree"}, "desorption": {"about": "Whole, by detailed balance with an ideal gas, assuming that every collision sticks with no barrier, on 15 sites a nm². It may react sooner. The adsorbate's atoms vibrate harmonically on a rigid slab, with imaginary modes and those under 50 cm⁻¹ raised to that, which understates the entropy of what is loosely bound.", "°C": [200, 300, 400], "rev-vdW-DF2_zero_point_change_on_adsorbing_eV": 0.01, "free_energy_of_adsorption_at_10_Pa_eV": {"rev-vdW-DF2": [-0.89, -0.55, -0.21], "r²SCAN+rVV10": [-1.25, -0.91, -0.57], "optB88-vdW": [-0.96, -0.62, -0.29]}, "log10_rate_constant_per_s": {"rev-vdW-DF2": [-5.7, -1.1, 2.1], "r²SCAN+rVV10": [-9.6, -4.3, -0.6], "optB88-vdW": [-6.5, -1.7, 1.6], "range": [3.9, 3.2, 2.7]}, "unbound_at_this_structure_or_too_weakly_bound_for_a_rate_in": ["RPBE"]}, "in_rev-vdW-DF2": {"bonded": "Zn to 3 Ni; N to 1 Ni; C to 1 Ni; N to 2 Ni", "bonds_to_the_slab_Å": {"Zn1–Ni(s)": [2.39, 2.58, 2.77], "N13–Ni(s)": [2.02], "C14–Ni(s)": [1.99], "N19–Ni(s)": [1.94, 1.97]}, "own_bonds_Å": {"Zn1–C2": 1.98, "C2–C5": 1.53, "Zn1–N13": 2.1, "C9–N13": 1.47, "N13–C14": 1.41, "C14–C15": 1.51, "C14–N19": 1.44, "N19–C20": 1.48}, "bader_charge_e": -0.31, "bader_charges_e": {"Zn1": 0.67, "C2": -0.25, "C5": 0.03, "C9": 0.3, "N13": -1.02, "C14": 0.59, "C15": 0.02, "N19": -0.98, "C20": 0.29}, "work_function_eV": {"clean": 5.33, "with_it": 4.11}, "d_band_centre_of_the_bonded_atoms_when_clean_eV": -1.46, "moment_of_the_cell_μB": {"clean": 41.45, "with_it": 40.16}, "largest_move_of_a_slab_atom_Å": 0.2, "wavenumbers_cm-1": "34 43 63 78 81 105 139 148 158 166 209 223 230 238 248 268 280 301 318 347 357 486 506 544 588 606 731 872 895 927 974 991 996 1035 1065 1069 1078 1116 1126 1170 1208 1221 1340 1354 1378 1382 1399 1405 1407 1414 1425 1429 1432 1437 1438 2846 2888 2888 2897 2918 2934 2937 2953 2961 2972 2982 2991 3009 3026", "poses_and_their_eV_above_it_on_the_structures_mesh": [["Zn to 3 Ni; N to 1 Ni; C to 1 Ni; N to 2 Ni", 0.0], ["Zn to 2 Ni; N to 1 Ni; C to 1 Ni; N to 2 Ni", 0.0]], "structure_Å": "Zn1 0.00 0.00 2.14; C2 0.77 0.83 3.76; H3 0.01 0.77 4.56; H4 1.61 0.18 4.07; C5 1.24 2.27 3.56; H6 2.01 2.34 2.77; H7 0.41 2.94 3.25; H8 1.68 2.70 4.48; C9 -1.17 -2.75 2.83; H10 -0.10 -2.99 2.78; H11 -1.44 -2.58 3.89; H12 -1.73 -3.63 2.46; N13 -1.43 -1.54 2.04; C14 -2.77 -1.12 1.94; C15 -3.77 -1.68 2.93; H16 -4.77 -1.28 2.71; H17 -3.49 -1.40 3.97; H18 -3.83 -2.77 2.87; N19 -2.92 0.27 1.59; C20 -3.14 1.18 2.75; H21 -2.35 1.02 3.50; H22 -3.09 2.22 2.40; H23 -4.12 1.01 3.21; Ni(s) -0.61 -1.59 0.19; Ni(s) -1.75 0.67 0.09; Ni(s) 0.72 0.60 -0.06; Ni(s) -3.07 -1.66 0.04; Ni(s) -4.21 0.54 0.13"}, "doubts": ["Some of these results are doubtful; see the notes after them."], "notes_on_the_results": {"doubts": ["In DFT 4 of its 6 starts didn't stay whole, and the lowest of those became Zn(C2H5)* + Me-amd*, so this minimum may be a high and short-lived one, whose energy is no guide to how strongly the face binds it."]}, "run_times": ["a search for a fragment's poses with the learned potential PET-MAD (87 atoms): 1,459 s on 16 vCPUs (AMD EPYC).", "relaxations with a learned potential, and not DFT (87 atoms): 36 s on one shared H100.", "rev-vdW-DF2 relaxation of a slab, 7 runs (64 to 87 atoms): 78 to 669 s each on 16 vCPUs (AMD EPYC).", "rev-vdW-DF2 single point on a slab, with a search for lower electronic states, 3 runs (64 to 87 atoms): 123 to 355 s each on 16 vCPUs (AMD EPYC, Intel Xeon).", "r²SCAN+rVV10 single point on a slab, with a search for lower electronic states, 2 runs (64 to 87 atoms): 474 to 859 s each on 16 vCPUs (AMD EPYC).", "optB88-vdW single point on a slab, with a search for lower electronic states, 2 runs (64 to 87 atoms): 440 to 463 s each on 16 vCPUs (Intel Xeon).", "RPBE single point on a slab, with a search for lower electronic states, 2 runs (64 to 87 atoms): 187 to 610 s each on 16 vCPUs (Intel Xeon).", "rev-vdW-DF2 force constants of an adsorbate by finite differences in the DFT code, 4 runs (87 atoms): 894 to 1,085 s each on 16 vCPUs (AMD EPYC, Intel Xeon)."]}